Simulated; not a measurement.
{"formula": "Ca2AgScTe4", "space_group": "P2/m", "property": "Seebeck coefficient against doping and temperature", "of": {"carriers": "holes"}, "method": {"name": "Boltzmann equation at a constant relaxation time, on HSE06's bands with spin–orbit coupling, as our own script fitted them to its levels and r²SCAN's", "program": "The DFT code and BoltzTraP2 26.3.1", "known_error": "In our tests on 16 doped crystals with gaps under 1 eV in r²SCAN, it missed 66 measured coefficients by 20 μV/K in the median, and nine in ten by under 70."}, "notes": ["BoltzTraP2 interpolated the bands from 439 k-points that symmetry leaves distinct, and misses further points near the edges by about 1 meV.", "Each mass is that of one parabolic band with as many holes and the same conductivity or Seebeck coefficient. Those are of the holes alone, and count the undoped crystal's own among them.", "The values without an axis are for grains of all orientations side by side. In so low a symmetry the axes are the conductivity's principal ones, which are found anew at each doping and temperature.", "While one sign of carrier conducts, the coefficient depends on how the relaxation time changes with energy, and not on its length. The second set of values has scattering in proportion to the density of states, which in doped crystals missed measurements by more, nearly always falling short, and sometimes had the wrong sign.", "The highest power factor is sought among the dopings of 10¹⁷ to 10²¹ per cm³ that give the coefficient the carriers' own sign, and leave the Fermi level within 0.5 eV of the gap.", "Doping only moves the Fermi level in the static crystal's bands, which is crude at 10²¹ per cm³. Phonon drag and polarons are left out, and whether the crystal can be so doped or so heated isn't calculated.", "The remaining notes are on the crystal's structure and ground state.", "r²SCAN+rVV10 puts Cu's and Ag's filled d levels too high, so such a compound's gap is typically 0.6 to 1.1 eV too narrow, and can close."], "caution": "Some of these results are doubtful; see the notes after them.", "values": {"net_doping_per_cm3": [1e+18, 1e+19, 1e+20, 1e+21], "seebeck_coefficient_microvolt_per_K": {"300 K": [424, 232, 84, 34], "600 K": [524, 330, 157, 63], "900 K": [265, 393, 218, 91]}, "seebeck_coefficient_with_scattering_by_density_of_states_microvolt_per_K": {"300 K": [369, 180, 39, -11], "600 K": [455, 261, 84, -21], "900 K": [280, 311, 129, -8]}, "seebeck_coefficient_by_axis_microvolt_per_K": {"best conducting": {"300 K": [425, 233, 83, 23], "600 K": [522, 327, 151, 44], "900 K": [285, 383, 204, 66]}, "second": {"300 K": [419, 227, 80, 51], "600 K": [522, 328, 160, 95], "900 K": [150, 400, 231, 129]}, "third": {"300 K": [432, 240, 93, 47], "600 K": [552, 360, 194, 78], "900 K": [454, 444, 270, 108]}}, "conductivity_over_relaxation_time_1e18_per_ohm_m_s": {"300 K": [0.065, 0.64, 5.5, 29], "600 K": [0.055, 0.54, 4.8, 26], "900 K": [0.079, 0.44, 4.0, 24]}, "conductivity_over_relaxation_time_by_axis_1e18_per_ohm_m_s": {"best conducting": {"300 K": [0.13, 1.3, 11, 49], "600 K": [0.11, 1.1, 9.8, 45], "900 K": [0.15, 0.87, 7.7, 39]}, "second": {"300 K": [0.048, 0.47, 3.8, 23], "600 K": [0.039, 0.39, 3.4, 22], "900 K": [0.063, 0.32, 2.9, 21]}, "third": {"300 K": [0.014, 0.14, 1.4, 13], "600 K": [0.014, 0.14, 1.3, 12], "900 K": [0.022, 0.13, 1.3, 11]}}, "undoped_seebeck_coefficient_microvolt_per_K": {"600 K": -32, "900 K": -60}, "undoped_seebeck_coefficient_with_scattering_by_density_of_states_microvolt_per_K": {"600 K": 169, "900 K": 28}, "undoped_seebeck_coefficient_by_axis_microvolt_per_K": {"best conducting": {"600 K": 40, "900 K": -25}, "second": {"600 K": -314, "900 K": -235}, "third": {"600 K": 619, "900 K": 469}}, "undoped_conductivity_over_relaxation_time_1e18_per_ohm_m_s": {"600 K": 0.0032, "900 K": 0.068}, "undoped_conductivity_over_relaxation_time_by_axis_1e18_per_ohm_m_s": {"best conducting": {"600 K": 0.006, "900 K": 0.13}, "second": {"600 K": 0.003, "900 K": 0.065}, "third": {"600 K": 0.00063, "900 K": 0.013}}, "undoped_carriers_of_each_sign_per_cm3": {"600 K": 2.8e+16, "900 K": 7.1e+17}, "fermi_level_below_the_valence_band_top_eV": {"300 K": [-0.06, 0.0, 0.12, 0.35], "600 K": [-0.19, -0.06, 0.09, 0.33], "900 K": [-0.32, -0.16, 0.03, 0.3]}, "conductivity_mass_in_electron_masses": {"300 K": [0.43, 0.44, 0.51, 0.99], "600 K": [0.51, 0.52, 0.58, 1.1], "900 K": [0.64, 0.65, 0.71, 1.2]}, "seebeck_mass_in_electron_masses": {"300 K": [0.58, 0.59, 0.63, 1.2], "600 K": [0.64, 0.65, 0.7, 1.1], "900 K": [0.75, 0.75, 0.8, 1.1]}, "highest_power_factor_over_relaxation_time_1e10_W_per_m_K2_s": {"300 K": 4.2, "600 K": 12, "900 K": 22}, "doping_at_that_power_factor_per_cm3": {"300 K": 4e+19, "600 K": 2e+20, "900 K": 4e+20}, "seebeck_coefficient_at_that_power_factor_microvolt_per_K": {"300 K": 137, "600 K": 112, "900 K": 135}, "gap_of_these_bands_eV": 0.77}, "structure": {"cell": {"a": 7.472, "b": 4.34, "c": 7.593, "beta": 109.66}, "sites": [["Ag", "1a", 0, 0, 0], ["Ca", "1e", 0.5, 0.5, 0], ["Ca", "1g", 0.5, 0, 0.5], ["Sc", "1f", 0, 0.5, 0.5], ["Te", "2m", 0.2332, 0, 0.7359], ["Te", "2n", 0.2293, 0.5, 0.2503]], "relaxed_in": "r²SCAN+rVV10", "starting_structure": "a calculated one from the Alexandria database"}, "ground_state": {"method": "r²SCAN+rVV10", "program": "dft", "energy_above_hull_meV_per_atom": 85, "magnetic_order": "none"}, "notes_on_the_results": {"notes": ["The bands are r²SCAN's, corrected by a fit to HSE06's own levels at 42 k-points. Near the edges the fit misses a point that is left out of it by about 2 meV, on average.", "The bands have a gap of 0.77 eV, against a gap of 0.33 eV in r²SCAN with spin–orbit coupling. HSE06 was made self-consistent on a thin k-mesh, which can widen a narrow gap by about 0.05 eV.", "Within 0.3 eV of their top, the valence bands have maxima at the zone-boundary point k = (0, 0, 0.5) (one valley). Here k is in the reciprocal axes of the conventional cell. Valleys with a barrier of under 15 meV between them count as one.", "The undoped crystal's own electrons and holes change the coefficient by 10 μV/K or more up to 10¹⁸ per cm³ at 900 K, and the second set's often at heavier doping and lower temperature too. Those values hang on the gap, and on giving electrons and holes the same relaxation time.", "The undoped values hang on the gap, and the coefficient above all on the assumption that electrons and holes have the same relaxation time. At 600 and 900 K the two sets disagree even in its sign, so the bands alone don't settle it. At 600 K they hold only for a perfect crystal, since a real one's defects can outnumber so few carriers. At 300 K the gap is too wide for the sums to give them."]}, "run_times": {"this_property": ["r²SCAN single point, 2 runs (8 atoms): 13 s (48 k-points) and 27 s (168 k-points) on 4 vCPUs (Intel Xeon).", "r²SCAN single point with band energies (8 atoms, 96 k-points, bands at 145 k-points): 16 s on 16 vCPUs (Intel Xeon).", "r²SCAN single point with band energies, 2 runs (8 atoms, 96 k-points): 22 s (bands at 20 k-points) and 24 s (bands at 30 k-points) on 4 vCPUs (Intel Xeon).", "r²SCAN+SOC single point with band energies, 8 runs (8 atoms, 80 k-points): from 17 s (bands at 6 k-points) to 46 s (bands at 122 k-points) on 16 vCPUs (Intel Xeon), summing to 4.1 min.", "Gaussian-process model of a hybrid's correction to the bands, 3 runs: 1 s each on 4 vCPUs (AMD EPYC), summing to 3 s.", "HSE06+SOC single point with band energies, 2 runs (8 atoms, 16 k-points, light settings): 37 s (bands at 14 k-points) and 3.1 min (bands at 18 k-points) on 16 vCPUs.", "BoltzTraP2, band interpolation and Boltzmann transport (8 atoms, 7 bands, 439 irreducible k-points): 13 s on 4 vCPUs (AMD EPYC).", "BoltzTraP2, band interpolation and search for valleys (8 atoms, 7 bands, 439 irreducible k-points): 13 s on 4 vCPUs (AMD EPYC).", "Together these used 2.3 vCPU-hours."]}}